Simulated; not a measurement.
{"formula": "RbK2MnBr6", "space_group": "P2_1/c", "property": "relaxed structure and formation energy", "method": {"name": "r²SCAN+U+rVV10 (U = 1.7 eV on Mn)", "program": "dft", "known_error": "On oxides and halides with a U in our tests, it missed measured formation enthalpies by 0.03 eV per atom and volumes by 2% on average. Its competing phases and elements may have used any of our builds. Put on one zero, their energies agreed within 0.13 meV per atom in nine of ten, but about one magnetic run in fifty ended in another state."}, "notes": ["A learned potential took the relaxation's first steps, and DFT finished it. No distortion of lower symmetry was looked for, except any that an order of spins or orbitals brings, so the crystal may be unstable against one.", "The hull is built from a list of measured and predicted phases of these elements, in the same method. Most of those were relaxed by a learned potential and then loosely by DFT, which in a few left the potential's cell as it was.", "The energies of the metals with a U, and of O₂, F₂ and Cl₂, each have a shift that is fitted to measured formation enthalpies.", "A label such as Br1 counts that element's sites, in the structure's order.", "The formation energy is relative to bcc Rb, bcc K, Mn's fitted energy and solid Br₂.", "Our list of phases has no other structure of this formula, so none was compared.", "In our tests on five chlorides and bromides, the gap in r²SCAN with a U was up to 1.5 eV too narrow.", "r²SCAN+U+rVV10 can choose the wrong magnetic order, or give one to a crystal that really has none."], "caution": "Some of these results are doubtful; see the notes after them.", "values": {"formation_energy_eV_per_atom": -1.525, "energy_above_hull_meV_per_atom": 70, "band_gap_eV": 0.41, "gap_is_direct": false, "least_direct_gap_eV": 0.46, "density_g_per_cm3": 3.5, "volume_Å3_per_atom": 33.15, "magnetic_order": "ferromagnetic", "kind_of_order_is_decided_in_this_method": false, "net_moment_μB_per_formula_unit": 4.0, "dimensions_of_bonding": 3, "is_polar": false, "nearest_neighbours_Å": {"Mn–Br": 2.49, "K–Br": 3.23, "Rb–Br": 3.33}, "neighbours": {"Rb": "6 Br (2 at 3.33, 2 at 3.35 and 2 at 3.36 Å) [RbBr₆ octahedron, angles 77 to 103°]", "K": "7 Br at 3.23 to 3.51 Å", "Mn": "6 Br (2 at 2.49, 2 at 2.52 and 2 at 2.76 Å) [MnBr₆ octahedron, uneven bonds]", "Br1": "1 Mn at 2.52 Å, 3 K (1 at 3.32, 1 at 3.49 and 1 at 3.51 Å) and 1 Rb at 3.35 Å", "Br2": "1 Mn at 2.76 Å, 2 K at 3.23 and 3.31 Å and 1 Rb at 3.33 Å", "Br3": "1 Mn at 2.49 Å, 2 K at 3.25 Å and 1 Rb at 3.36 Å"}, "lowest_mixture_of_other_formulas": [{"formula": "K4MnBr6", "space_group": "R-3c", "share_of_atoms": 0.55, "formation_energy_eV_per_atom": -1.795, "structure_is_from": "the Materials Project"}, {"formula": "RbMnBr3", "space_group": "Pnma", "share_of_atoms": 0.25, "formation_energy_eV_per_atom": -1.585, "structure_is_by_analogy": true}, {"formula": "RbBr3", "space_group": "Pnma", "share_of_atoms": 0.2, "formation_energy_eV_per_atom": -1.063, "structure_is_by_analogy": true}], "energy_above_that_mixture_meV_per_atom": 70}, "structure": {"cell": {"a": 7.457, "b": 8.423, "c": 12.396, "beta": 121.62}, "sites": [["Rb", "2a", 0, 0, 0], ["K", "4e", 0.1994, 0.0877, 0.7424], ["Mn", "2d", 0.5, 0, 0.5], ["Br", "4e", 0.1804, 0.1548, 0.4585], ["Br", "4e", 0.2598, 0.7275, 0.4066], ["Br", "4e", 0.4302, 0.0707, 0.2864]], "relaxed_in": "r²SCAN+U+rVV10 (U = 1.7 eV on Mn)", "before_relaxation": {"source": "a calculated one from the Alexandria database", "space_group": "P2_1/c", "cell": {"a": 7.724, "b": 8.519, "c": 13.039, "beta": 122.58}, "sites": [["Rb", "2a", 0, 0, 0], ["K", "4e", 0.2028, 0.0729, 0.7384], ["Mn", "2d", 0.5, 0, 0.5], ["Br", "4e", 0.2028, 0.1582, 0.4645], ["Br", "4e", 0.2428, 0.7309, 0.4053], ["Br", "4e", 0.422, 0.0692, 0.2949]]}}, "notes_on_the_results": {"notes": ["The magnetic order is undecided, since the lowest states are too close to rank with confidence. The spins lie 7.5 Å or more apart and hardly couple, so they would be paramagnetic at all but the lowest temperatures.", "The gap depends on the order: in r²SCAN+U+rVV10 and on the same k-points, another state, with opposed spins and no net moment, has a gap that is 0.08 eV wider.", "Occupations of the d shells' natural orbitals, out of 1 for each spin, with U = 1.7 eV on Mn: Mn, majority 1.00 × 3, 0.99, 0.71 and minority 0.22, 0.14, 0.05, 0.04 × 2.", "The electrons with a U may settle in several states, and this is the lowest that a search found in this cell.", "The band gap is indirect, from a point near k = (0.43, 0, −0.57) to Γ. Both edges of the gap belong to the majority spin. The least direct gap within one spin lies at Γ. Here k is in the reciprocal axes of the conventional cell."]}, "run_times": {"relaxation_and_ground_state": ["The learned potential PET-OMat, first guess at the structure, which DFT may not use (20 atoms): 10 s on 4 vCPUs (AMD EPYC).", "r²SCAN+U+rVV10 single point, 16 runs (spin-polarised): from 5 s (20 atoms, 12 k-points, light settings) to 70 s (40 atoms, 36 k-points) on 16 vCPUs, summing to 6.2 min.", "r²SCAN+U+rVV10 search for the lowest filling of the orbitals, 2 runs (20 atoms, 4 k-points, spin-polarised, light settings): 34 to 43 s each on 4 vCPUs (Intel Xeon).", "r²SCAN+U+rVV10 relaxation (20 atoms, 36 k-points, spin-polarised, 10 steps): 62 s on 16 vCPUs (Intel Xeon).", "r²SCAN+U+rVV10 single point with band energies, 2 runs (20 atoms, 72 k-points, spin-polarised): 29 s (bands at 89 k-points) and 45 s (bands at 36 k-points) on 16 vCPUs.", "Together these used 2.4 vCPU-hours."]}}